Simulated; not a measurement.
{"formula": "Tm", "space_group": "P6_3/mmc", "property": "plasma frequency and Fermi velocity", "method": {"name": "r²SCAN", "program": "Our DFT code and BoltzTraP2 26.3.1", "known_error": "In our tests on 28 metals, its plasma frequencies missed the measured ones by 13% in the median and were mostly too high, most of all in the magnets Fe and FeSn, at 1.7 and 2.6 times the measured."}, "notes": ["BoltzTraP2 interpolated the bands from 280 irreducible k-points. The sums over the Fermi surface are at 300 K, without spin–orbit coupling. The plasma frequency is Drude's, unscreened. All electrons are taken to have one mean free path λ, which isn't calculated. Correlations that make electrons heavier are left out.", "These are the figures of the magnetic order that is given, and can change much with that order.", "The remaining notes are on the crystal's structure and ground state.", "Tm is calculated as trivalent, with its 4f electrons held in the core, so their moment and levels are left out. Its PAW file is pslibrary's, regenerated with an added f projector that was set by agreement with VASP.", "r²SCAN can give a metal moments that are too large, or that the real one lacks, and can choose the wrong order."], "values": {"plasma_frequency_eV": 3.46, "rms_fermi_velocity_1e5_m_per_s": 4.08, "resistivity_times_mean_free_path_1e-16_ohm_m2": 17.2, "lowest_plasma_frequency_eV": 3.16, "highest_plasma_frequency_eV": 3.99, "resistivity_times_mean_free_path_along_best_axis_1e-16_ohm_m2": 14.0, "resistivity_times_mean_free_path_along_worst_axis_1e-16_ohm_m2": 19.5, "spin_polarisation_of_current_percent": 3}, "structure": {"cell": {"a": 3.529, "c": 5.669}, "sites": [["Tm", "2c", "1/3", "2/3", 0.25]], "relaxed_in": "r²SCAN", "starting_structure": "a measured one from the Crystallography Open Database"}, "ground_state": {"method": "r²SCAN", "program": "our DFT code", "energy_above_hull_meV_per_atom": 0, "magnetic_order_without_4f_moments": "ferromagnetic"}, "notes_on_the_results": {"notes": ["The plasma frequency is 3.16 eV in the ab plane and 3.99 along c, with a root mean square of 3.46.", "The resistivity times λ is 19.5 × 10⁻¹⁶ Ω m² in the ab plane and 14.0 along c, with a harmonic mean of 17.2.", "The mean plasma frequency is 2.49 eV for the majority spin and 2.41 eV for the minority spin, which add in squares. In these sums the two spins have 0.41 and 0.44 states per eV and atom, with root-mean-square velocities of 4.23 and 3.94 × 10⁵ m/s. With one relaxation time, the current's spin polarisation is 3%, in favour of the majority spin."]}, "run_times": {"this_property": ["Our DFT code, r²SCAN single point with band energies, 3 runs (2 atoms, 4,332 k-points, spin-polarised): from 31 s (bands at 105 k-points) to 34 s (bands at 320 k-points) on 4 vCPUs (AMD EPYC), summing to 96 s.", "BoltzTraP2, band interpolation and Boltzmann transport, 2 runs (2 atoms, 7 bands): 6 s (105 irreducible k-points) and 7 s (280 irreducible k-points) on 4 vCPUs (Intel Xeon).", "Together these used 7.3 vCPU-minutes."]}}